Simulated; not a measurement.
{"formula": "Zr4FeCo3", "space_group": "I4/mmm", "property": "orbital make-up of the electronic states", "method": {"name": "r²SCAN, with Löwdin's projections of the states", "program": "our DFT code", "known_error": "In our tests on 61 crystals, our DFT code and VASP agreed within 0.05 eV on a centre and 1 point on a share nine times in ten, but another choice of orbitals often changes a share by 10 to 60% of itself, and typically moves a centre by 0.1 eV, or by 0.3 for an early metal's d and 0.7 for a metal's p."}, "notes": ["Our DFT code projects the states on free atoms' orbitals, made orthogonal by Löwdin's method, and our own script averages over energy, so counts and shares are approximate.", "A shell's centre is the mean energy of the middle 80% of its filled states, over all its element's atoms, and its marks are the means around their 10% and 90% points. Its count includes its share of the bonds, so a formally empty shell has one too.", "Energies are from the Fermi level, and states are counted down to −12 eV, or −17 for Zr 4d. A shell may have gaps between its marks, so its centre is a mean and needn't be a level. Weight in a distant band can pull a mark far out, and the centre too.", "Densities of states are of both spins, and are converged to about 5%, except beside narrow peaks and in dips. Those at the Fermi level are averaged over about 0.1 eV, so beside a steep edge they take in its tail.", "The rest of the states lies in shells that aren't named, such as most elements' outer s, or in no orbital, as between the atoms. Most metals' empty p shells aren't projected on, so their neighbours' counts and shares take in part of that weight.", "The remaining notes are on the crystal's structure and ground state.", "r²SCAN puts the magnetic metals Cr, Fe and Co too low in energy beside many of their compounds, so one that has been made can seem unstable, most of all where that element is among its competing phases.", "r²SCAN can give a metal moments that are too large, or that the real one lacks, and can choose the wrong order."], "values": {"filled_shells": {"Zr 4d": {"electrons_per_atom": 3.2, "centre_eV": -2.33, "lower_mark_eV": -4.1, "upper_mark_eV": -0.7}, "Fe 3d": {"electrons_per_atom": 6.9, "centre_eV": -1.65, "lower_mark_eV": -3.0, "upper_mark_eV": -0.6}, "Co 3d": {"electrons_per_atom": 7.8, "centre_eV": -2.37, "lower_mark_eV": -3.6, "upper_mark_eV": -1.2}}, "states_at_the_fermi_level_per_eV_per_atom": 0.52, "mean_states_per_eV_per_atom_in_ranges_from_the_fermi_level": {"−1.5 to 0 eV": 0.97, "−0.3 to 0 eV": 0.5, "0 to 0.3 eV": 0.53, "0 to 1.5 eV": 0.84}, "shares_at_the_fermi_level_percent": {"Zr 4d": 54, "Co 3d": 15, "Fe 3d": 9, "the rest": 23}, "states_at_the_fermi_level_per_eV_per_atom_of_its_element": {"Zr 4d": 0.56, "Fe 3d": 0.36, "Co 3d": 0.2}}, "structure": {"cell": {"a": 4.533, "c": 12.812}, "sites": [["Zr", "8g", 0, 0.5, 0.1243], ["Fe", "2a", 0, 0, 0], ["Co", "2b", 0, 0, 0.5], ["Co", "4e", 0, 0, 0.2509]], "relaxed_in": "r²SCAN", "starting_structure": "a calculated one from the Alexandria database"}, "ground_state": {"method": "r²SCAN", "program": "our DFT code", "energy_above_hull_meV_per_atom": 21, "magnetic_order": "ferromagnetic"}, "notes_on_the_results": {"notes": ["Within 1.5 eV of the Fermi level the density of states, per eV and atom and averaged over about 0.1 eV, is highest (1.72) at the upper end of that range. Within 1.5 eV of the Fermi level it is lowest (0.50) at −0.15 eV."]}, "run_times": {"this_property": ["Our DFT code, r²SCAN single point with density of states (8 atoms, 8×8×8 k-mesh, 15×15×15 k-mesh for the density of states, spin-polarised): 50 s on 16 vCPUs (AMD EPYC)."]}}